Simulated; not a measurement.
{"formula": "Ca2NiCu", "space_group": "R3m", "property": "relaxed structure and formation energy", "method": {"name": "r²SCAN+rVV10", "program": "dft", "known_error": "On layered crystals in our tests, it missed measured formation enthalpies by 0.08 eV per atom and volumes by 1.9% on average. Its competing phases and elements may have used any of our builds. Put on one zero, their energies agreed within 0.13 meV per atom in nine of ten, but about one magnetic run in fifty ended in another state."}, "notes": ["A learned potential took the relaxation's first steps, and DFT finished it. No distortion of lower symmetry was looked for, except any that an order of spins or orbitals brings, so the crystal may be unstable against one.", "The hull is built from a list of measured and predicted phases of these elements, in the same method. Most of those were relaxed by a learned potential and then loosely by DFT, which in a few left the potential's cell as it was.", "In our tests the cohesive energies of 22 transition metals missed by 0.4 eV per atom on average, and a compound carries its elements' errors in proportion.", "The states at the Fermi level are averaged over about 0.1 eV.", "A label such as Ca1 counts that element's sites, in the structure's order.", "The formation energy is relative to fcc Ca, ferromagnetic fcc Ni and fcc Cu."], "values": {"formation_energy_eV_per_atom": -0.058, "energy_above_hull_meV_per_atom": 29, "cohesive_energy_eV_per_atom": 3.43, "band_gap_eV": 0.0, "states_at_fermi_level_per_eV_per_atom": 0.68, "unenhanced_sommerfeld_coefficient_mJ_per_K2_per_mol_of_atoms": 1.59, "density_g_per_cm3": 3.33, "volume_Å3_per_atom": 25.25, "magnetic_order": "none", "dimensions_of_bonding": 2, "is_polar": true, "nearest_neighbours_Å": {"Ni–Cu": 2.33, "Ca–Cu": 2.97, "Ca–Ni": 2.97}, "neighbours": {"Ca1": "3 Ni at 2.97 Å and 3 Cu at 2.98 Å", "Ca2": "3 Cu at 2.97 Å and 3 Ni at 2.98 Å", "Ni": "3 Cu at 2.33 Å and 6 Ca (3 at 2.97 and 3 at 2.98 Å)", "Cu": "3 Ni at 2.33 Å and 6 Ca (3 at 2.97 and 3 at 2.98 Å)"}, "shortest_distances_of_other_pairs_Å": {"Ca–Ca": 3.69}, "lowest_mixture_of_other_formulas": [{"formula": "CaCu", "space_group": "P2_1/m", "share_of_atoms": 0.5, "formation_energy_eV_per_atom": -0.084, "structure_is_from": "the Materials Project"}, {"formula": "Ca3Ni2", "space_group": "C2/m", "share_of_atoms": 0.312, "formation_energy_eV_per_atom": -0.078, "structure_is_from": "our own calculations"}, {"formula": "CaNi2", "space_group": "Fd-3m", "share_of_atoms": 0.188, "formation_energy_eV_per_atom": -0.113, "structure_is_from": "the Materials Project"}], "energy_above_that_mixture_meV_per_atom": 29}, "structure": {"cell": {"a": 4.039, "c": 21.45}, "sites": [["Ca", "3a", 0, 0, 0], ["Ca", "3a", 0, 0, 0.1721], ["Ni", "3a", 0, 0, 0.419], ["Cu", "3a", 0, 0, 0.753]], "relaxed_in": "r²SCAN+rVV10", "before_relaxation": {"source": "a calculated one from the Alexandria database", "space_group": "R3m", "cell": {"a": 4.105, "c": 21.225}, "sites": [["Ca", "3a", 0, 0, 0], ["Ca", "3a", 0, 0, 0.174], ["Ni", "3a", 0, 0, 0.4198], ["Cu", "3a", 0, 0, 0.754]]}}, "notes_on_the_results": {"notes": ["The strongest bonds, judged by their lengths, form layers, and the shortest contact between those is Ca–Ca at 4.17 Å.", "Another structure of this formula, one from Alexandria in space group P2_1/m, lies 1 meV per atom below the crystal, which counts as a tie, and its volume is about 12% smaller.", "No lower state came from starting with parallel or opposed spins. The first, coarse run had moments, which died in the relaxation."]}, "run_times": {"relaxation_and_ground_state": ["The learned potential PET-OMat, first guess at the structure, which DFT may not use (4 atoms): 14 s on 4 vCPUs (AMD EPYC).", "r²SCAN+rVV10 single point, 6 runs: from 7 s (4 atoms, 392 k-points, light settings) to 28 s (8 atoms, 196 k-points, spin-polarised, light settings) on 4 vCPUs (AMD EPYC), summing to 85 s.", "r²SCAN+rVV10 single point, 2 runs (8 atoms, 196 k-points, spin-polarised, light settings): 15 s each on 16 vCPUs (AMD EPYC).", "r²SCAN+rVV10 relaxation, 2 runs (4 atoms, 5 steps): 14 s (400 k-points, spin-polarised) and 20 s (2,646 k-points) on 16 vCPUs (AMD EPYC).", "r²SCAN+rVV10 single point with band energies (4 atoms, 500 k-points, bands at 213 k-points): 19 s on 4 vCPUs (AMD EPYC).", "Together these used 25 vCPU-minutes."]}}